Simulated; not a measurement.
{"formula": "Mg2SnS4", "space_group": "Pnma", "property": "Seebeck coefficient against doping and temperature", "of": {"carriers": "electrons"}, "method": {"name": "Boltzmann equation at a constant relaxation time, on HSE06's bands with spin–orbit coupling, as our own script fitted them to its levels and r²SCAN's", "program": "The DFT code and BoltzTraP2 26.3.1", "known_error": "In our only tests with gaps over 1 eV in r²SCAN, on three oxides and TiCoSb, whose gaps reach 2.2 eV, it fell short of all 14 measured coefficients, typically by a third. Our checks add no k-points between the lines that a note describes, so a value can occasionally be off by several times what they show, above all where many bands cross near an edge, as in a supercell."}, "notes": ["Each mass is that of one parabolic band with as many electrons and the same conductivity or Seebeck coefficient.", "The values without an axis are for grains of all orientations side by side.", "While one sign of carrier conducts, the coefficient depends on how the relaxation time changes with energy, and not on its length. The second set of values has scattering in proportion to the density of states, which in doped crystals missed measurements by more, nearly always falling short, and sometimes had the wrong sign.", "The highest power factor is sought among the dopings of 10¹⁷ to 10²¹ per cm³ that give the coefficient the carriers' own sign, and leave the Fermi level within 0.5 eV of the gap.", "Doping only moves the Fermi level in the static crystal's bands, which is crude at 10²¹ per cm³. Phonon drag and polarons are left out, and whether the crystal can be so doped or so heated isn't calculated.", "The remaining notes are on the crystal's structure and ground state.", "The gap in r²SCAN is typically 20 to 30% too narrow, by our tests."], "values": {"net_doping_per_cm3": [1e+18, 1e+19, 1e+20, 1e+21], "seebeck_coefficient_microvolt_per_K": {"300 K": [-470, -292, -161, -41], "600 K": [-624, -428, -242, -75], "900 K": [-678, -480, -284, -99]}, "seebeck_coefficient_with_scattering_by_density_of_states_microvolt_per_K": {"300 K": [-322, -136, -23, -37], "600 K": [-478, -283, -115, -52], "900 K": [-567, -371, -187, -69]}, "seebeck_coefficient_by_axis_microvolt_per_K": {"a": {"300 K": [-426, -246, -118, -23], "600 K": [-574, -378, -196, -39], "900 K": [-630, -433, -239, -54]}, "b": {"300 K": [-485, -307, -178, -57], "600 K": [-650, -454, -267, -96], "900 K": [-703, -505, -309, -120]}, "c": {"300 K": [-477, -297, -158, -19], "600 K": [-611, -414, -226, -44], "900 K": [-655, -457, -261, -67]}}, "conductivity_over_relaxation_time_1e18_per_ohm_m_s": {"300 K": [0.06, 0.57, 4.5, 27], "600 K": [0.038, 0.38, 3.5, 24], "900 K": [0.03, 0.3, 2.8, 22]}, "conductivity_over_relaxation_time_by_axis_1e18_per_ohm_m_s": {"a": {"300 K": [0.035, 0.32, 1.9, 6.3], "600 K": [0.015, 0.15, 1.2, 5.5], "900 K": [0.0093, 0.092, 0.83, 4.5]}, "b": {"300 K": [0.07, 0.67, 5.7, 46], "600 K": [0.053, 0.53, 5.0, 43], "900 K": [0.046, 0.46, 4.6, 40]}, "c": {"300 K": [0.075, 0.72, 5.9, 28], "600 K": [0.047, 0.46, 4.2, 24], "900 K": [0.033, 0.33, 3.1, 20]}}, "fermi_level_above_the_conduction_band_bottom_eV": {"300 K": [-0.06, 0.01, 0.08, 0.22], "600 K": [-0.22, -0.1, 0.03, 0.21], "900 K": [-0.4, -0.22, -0.04, 0.2]}, "conductivity_mass_in_electron_masses": {"300 K": [0.47, 0.5, 0.62, 1.1], "600 K": [0.74, 0.75, 0.81, 1.2], "900 K": [0.95, 0.95, 0.99, 1.3]}, "seebeck_mass_in_electron_masses": {"300 K": [0.83, 0.95, 1.5, 1.4], "600 K": [1.4, 1.4, 1.5, 1.3], "900 K": [1.4, 1.4, 1.4, 1.2]}, "highest_power_factor_over_relaxation_time_1e10_W_per_m_K2_s": {"300 K": 13, "600 K": 24, "900 K": 30}, "doping_at_that_power_factor_per_cm3": {"300 K": 2e+20, "600 K": 3e+20, "900 K": 4e+20}, "seebeck_coefficient_at_that_power_factor_microvolt_per_K": {"300 K": -124, "600 K": -168, "900 K": -181}, "gap_of_these_bands_eV": 3.23}, "structure": {"cell": {"a": 13.011, "b": 7.541, "c": 6.242}, "sites": [["Mg", "4a", 0, 0, 0], ["Mg", "4c", 0.2306, 0.25, 0.4987], ["Sn", "4c", 0.41, 0.25, 0.9247], ["S", "4c", 0.0752, 0.25, 0.7511], ["S", "4c", 0.4078, 0.25, 0.3036], ["S", "8d", 0.1683, 0.5041, 0.2428]], "relaxed_in": "r²SCAN", "starting_structure": "a calculated one from the Materials Project"}, "ground_state": {"method": "r²SCAN", "program": "dft", "energy_above_hull_meV_per_atom": 10, "magnetic_order": "none"}, "notes_on_the_results": {"notes": ["The bands are r²SCAN's, corrected by a fit to HSE06's own levels at 35 k-points. Near the edges the fit misses a point that is left out of it by about 7 meV, on average.", "The bands have a gap of 3.23 eV, against a gap of 2.66 eV in r²SCAN with spin–orbit coupling.", "The sums count the calculated bands' states within 1.2 eV of the band edges, with BoltzTraP2's limit on the Fermi function's argument (fd._FD_XMAX) set to 60. For the second set, our script finds the mean squared velocity at each energy in bins of 0.005 meV, on up to eight randomly shifted k-meshes.", "BoltzTraP2 interpolated the bands from 468 k-points that symmetry leaves distinct, and misses further points near the edges by about 2 meV. The crystal's lattice planes lie up to 13.0 Å apart, so each k-point near a band edge was put on a line of 16 across the zone, at right angles to those planes. As a check, the sums were repeated with lines of half as many, and with a Fourier series that is smoother from one line to the next, each time with other random shifts. That changes the given tables of Seebeck coefficients and conductivities by 1% or less, with a coefficient's size taken as at least 86 μV/K and at most 500."]}, "run_times": {"this_property": ["r²SCAN+SOC single point with band energies, 7 runs (28 atoms, 18 k-points): from 19 s (bands at 4 k-points) to 73 s (bands at 54 k-points) on 16 vCPUs (AMD EPYC), summing to 4.7 min.", "Gaussian-process model of a hybrid's correction to the bands, 3 runs: 2 s each on 4 vCPUs (AMD EPYC), summing to 6 s.", "HSE06+SOC single point with band energies, 5 runs (28 atoms, 8 k-points, bands at 6 k-points, light settings): 1.7 to 2.1 min each on 32 vCPUs (AMD EPYC), summing to 9.4 min.", "r²SCAN+SOC single point with band energies, 6 runs (28 atoms, 18 k-points): from 73 s (bands at 60 k-points) to 16 min (bands at 59 k-points) on 16 vCPUs (Intel Xeon), summing to 29 min.", "BoltzTraP2, band interpolation and Boltzmann transport, 3 runs (28 atoms, 24 bands): from 14 s (252 irreducible k-points) to 20 s (468 irreducible k-points) on 4 vCPUs (AMD EPYC), summing to 52 s.", "Together these used 14 vCPU-hours."]}}